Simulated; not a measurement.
{"step": "Al(C2H5)3I* + TiI3* → Al(C2H5)2I* + Ti(C2H5)I3*", "face": "Al₃Ti(110)", "about": "Part of a network of reactions for the thermal atomic layer deposition of Al3Ti on itself. The slab was cut from the crystal at rev-vdW-DF2's lattice (a = 3.833, c = 8.610 Å), and is 8.1 Å thick, with its lowest 57% of atoms held and Al outermost. In rev-vdW-DF2 it had the lowest surface energy of 23 endings of 9 low-index faces that aren't polar, each in its smallest cell, at chemical potentials midway between those of the film's equilibria with its two neighbouring solids. In rev-vdW-DF2's tests of this slab with Cl, CO and an adatom, a finer k-mesh than the energies' moved an energy of adsorption by up to 0.03 eV (1.9%), a wider cell (where the site was the same) by 0.007 eV (0.5%), and more held layers by 0.07 eV (4.5%), where the percentages are of those energies' mean size.", "method": "Plane-wave PAW DFT in our DFT code. rev-vdW-DF2 made the structures and vibrations, from starts that learned potentials proposed, and r²SCAN+rVV10, optB88-vdW and RPBE are single points on those structures. optB88-vdW is close kin to rev-vdW-DF2, so their agreement shows little, and RPBE has no dispersion, so it binds large fragments too weakly. A star marks what is adsorbed. Each fragment is alone in its cell on a clean face, where a film that grows is crowded and rough. Energies are electronic, with no zero-point energy unless they say so. The slab is Al88Ti24, with its lowest 64 atoms held, in a cell of 1.87 nm² by 30 Å, with a dipole correction. Its k-mesh is 2×2 shifted for structures and 2×2 shifted for energies, which are extrapolated from a Gaussian smearing of 0.2 eV. Each energy had a search for lower electronic states. rev-vdW-DF2's also tested for a magnet, and the other methods have spin only where it found one. Wavenumbers are with the slab held still, so by the reduced mass the stretch of a bond to one of its atoms is too low, by up to about half where that atom is much the lighter. Reactants and products are each at their lowest found, and apart, from runs that aren't among those timed here. Atoms count as bonded within 1.22 times the sum of their covalent radii plus 0.1 Å, and hollows of different stacking aren't told apart.", "search": "The learned potential PET-MAD began 18 scans and 40 guesses with the bonds half made, and refined the lowest, which it also tried at 24 other places. Another learned potential climbed from 32 copies of the lowest tops. DFT tried 3 of the lowest paths, and a lower one may exist. Moves between sites and conformers are taken to be faster than the step. One calculator jumped between all these structures, which is the likely cause of any warning on its trajectory's energy.", "known_errors": ["Against 15 barriers of small molecules on Ru, Rh, Ir and NiAl, derived from measurements (three are those of functionals that match molecular beams, one of them RPBE), the mean absolute error was 0.41 eV (46% of the mean size) in rev-vdW-DF2, 0.50 (55%) in r²SCAN+rVV10, 0.35 (39%) in optB88-vdW and 0.16 (18%) in RPBE. On average rev-vdW-DF2 put the 7 from the gas 0.56 eV (77%) too low, the 5 splittings on the surface 0.29 eV (31%) too low and the 3 recombinations 0.28 eV (22%) too high. In rev-vdW-DF2, 29 differences between them of over 0.2 eV (0.87 on average) were 58% off, and 86% had the right sign. So rev-vdW-DF2 missed our pass mark (0.2 eV and 25%, with differences under 50% off and 85% right in sign). RPBE met it. Trends between faces are barely tested. No measured case had a halogen, a precursor or a large ligand, or was on Mo or a silicide.", "In all 26 whole reactions that were checked against tabulated enthalpies (of metal halides, carbonyls and RuO₄), all four methods put the way from the gaseous precursor to the film too far uphill, by a mean 1.6 to 1.9 eV a molecule (47% to 57% of the mean size). Their spread doesn't show this error, and how it's shared among the steps is unknown.", "A random 162 steps were searched again on PET-MAD alone, about three times as hard and from another seed. In rev-vdW-DF2 its top was over 0.1 eV lower (about 14% of a typical barrier) in 24, and that much higher in 11. Only 10 of the lower ones were converged saddles that lead to the products, and those were at most 0.5 eV lower.", "As a test of the program alone, VASP made r²SCAN+rVV10 single points on the same structures for 1099 steps of smaller fragments without spin. Its barriers differed from our DFT code's by a mean 0.004 eV (0.6% of their mean size), and by at most 0.03."], "outcome": "The top is a saddle that was converged on DFT's forces, with a negative curvature along its mode. DFT relaxations from its two sides gave the structures before and after it. Those could stop at 0.05 eV/Å, so either may be a shelf and no true minimum.", "top_above_the_reactants_eV": {"rev-vdW-DF2": 0.58, "r²SCAN+rVV10": 0.64, "optB88-vdW": 0.54, "RPBE": 0.88, "range": "0.34 eV, 52% of their mean size (0.10 eV without RPBE)"}, "reaction_energy_eV": {"rev-vdW-DF2": -0.37, "r²SCAN+rVV10": -0.39, "optB88-vdW": -0.26, "RPBE": -0.03, "range": "0.36 eV, 137% of their mean size (0.13 eV without RPBE)", "signs": "too near zero to tell"}, "rates": {"about": "By transition-state theory, at kT/h over the highest in free energy of the top and the two sides, with no tunnelling, diffusion or count of equivalent paths. Where two fragments meet, a constant is per site, and is to be multiplied by both coverages. The adsorbate's atoms vibrate harmonically on a rigid slab, with imaginary modes and those under 50 cm⁻¹ raised to that, which understates the entropy of what is loosely bound.", "°C": [200, 300, 400], "forward": {"rev-vdW-DF2_zero_point_change_to_the_top_eV": 0.0, "rev-vdW-DF2_prefactor_over_the_top_at_300_°C_per_s": "5.4e+11", "log10_rate_constant_per_s": {"rev-vdW-DF2": [5.6, 6.7, 7.5], "r²SCAN+rVV10": [5.0, 6.2, 7.0], "optB88-vdW": [6.0, 7.0, 7.7], "RPBE": [2.4, 4.1, 5.2], "range": [3.6, 2.9, 2.5], "range_without_RPBE": [1.0, 0.8, 0.7]}}, "backward": {"rev-vdW-DF2_zero_point_change_to_the_top_eV": 0.01, "rev-vdW-DF2_prefactor_over_the_top_at_300_°C_per_s": "6.0e+12", "log10_rate_constant_per_s": {"rev-vdW-DF2": [2.5, 4.3, 5.6], "r²SCAN+rVV10": [1.7, 3.6, 5.0], "optB88-vdW": [4.1, 5.6, 6.7], "RPBE": [3.0, 4.7, 5.9], "range": [2.4, 2.0, 1.7], "range_without_RPBE": [2.4, 2.0, 1.7]}}}, "in_rev-vdW-DF2": {"apart": {"Al(C2H5)3I*": "C to 1 Al; I to 1 Al", "TiI3*": "Ti to 4 Al and 1 Ti; I to 1 Al (×2); I to 2 Al", "Al(C2H5)2I*": "Al to 4 Al and 1 Ti; I to 1 Al", "Ti(C2H5)I3*": "Ti to 4 Al and 1 Ti; C to 1 Al; I to 1 Al (×3)"}, "along_the_path": {"before": {"eV_against_the_top_on_the_structures_mesh": -0.05, "parting_Al1–C9_Å": 2.37, "forming_C9–Ti24_Å": 3.78, "bonded": "C to 1 Al; I to 1 Al (×4); Ti to 4 Al and 1 Ti"}, "top": {"eV_against_the_top_on_the_structures_mesh": 0.0, "parting_Al1–C9_Å": 2.83, "forming_C9–Ti24_Å": 3.21, "bonded": "C to 1 Al; I to 1 Al (×4); Ti to 4 Al and 1 Ti"}, "after": {"eV_against_the_top_on_the_structures_mesh": -0.42, "parting_Al1–C9_Å": 4.32, "forming_C9–Ti24_Å": 2.4, "bonded": "C to 1 Al; I to 1 Al (×4); Ti to 4 Al and 1 Ti"}}, "at_the_top": {"bonds_to_the_slab_Å": {"C9–Al(s)": [2.1], "I23–Al(s)": [3.12], "Ti24–Ti(s)": [2.72], "Ti24–Al(s)": [2.91, 2.96, 2.98, 2.98], "I25–Al(s)": [3.03], "I26–Al(s)": [2.71], "I27–Al(s)": [2.88]}, "own_bonds_Å": {"Al1–C2": 1.97, "C2–C5": 1.54, "C9–C12": 1.53, "Al1–C16": 1.98, "C16–C19": 1.53, "Al1–I23": 2.63, "Ti24–I25": 2.73, "Ti24–I26": 2.9, "Ti24–I27": 2.81}, "bader_charge_e": -1.54, "bader_charges_e": {"Al1": 2.14, "C2": -0.67, "C5": 0.04, "C9": -0.6, "C12": 0.0, "C16": -0.69, "C19": 0.04, "I23": -0.71, "Ti24": 1.03, "I25": -0.56, "I26": -0.64, "I27": -0.6}, "work_function_eV": {"clean": 4.31, "with_it": 4.26}, "d_band_centre_of_the_bonded_atoms_when_clean_eV": 1.23, "moment_of_the_cell_μB": 0.63, "largest_move_of_a_slab_atom_Å": 0.26, "wavenumbers_cm-1": "36i 20 26 32 39 41 43 48 55 60 64 69 73 85 90 96 96 112 118 123 149 153 157 176 182 198 203 214 224 229 244 250 349 399 508 589 623 636 653 886 901 910 918 931 943 977 988 995 1062 1158 1177 1181 1212 1218 1337 1353 1359 1369 1388 1397 1423 1437 1443 1446 1451 1461 2719 2859 2904 2908 2910 2928 2933 2958 2961 2965 2971 2984 2985 3000 3003", "structure_Å": "Al1 0.00 0.00 3.85; C2 0.28 0.95 5.55; H3 0.84 1.88 5.35; H4 -0.70 1.26 5.95; C5 1.03 0.09 6.58; H6 2.04 -0.19 6.23; H7 1.16 0.63 7.54; H8 0.50 -0.85 6.81; C9 0.33 2.34 2.30; H10 1.20 2.42 2.96; H11 0.13 1.25 2.12; C12 -0.87 3.09 2.88; H13 -1.80 2.85 2.34; H14 -1.04 2.88 3.95; H15 -0.71 4.18 2.80; C16 0.98 -1.51 3.03; H17 1.45 -1.14 2.10; H18 0.18 -2.21 2.70; C19 2.01 -2.28 3.86; H20 1.57 -2.73 4.76; H21 2.47 -3.09 3.27; H22 2.83 -1.62 4.19; I23 -2.51 -0.36 3.13; Ti24 3.21 3.53 1.51; I25 2.04 5.67 2.72; I26 5.69 4.33 2.77; I27 3.73 1.06 2.76; Al(s) 0.63 2.70 0.25; Al(s) -1.96 -0.65 0.07; Ti(s) 3.12 3.54 -1.21; Al(s) 5.57 4.43 0.06; Al(s) 3.36 6.11 0.04; Al(s) 2.85 1.00 0.02"}}, "notes": ["Whatever has over nine atoms other than H is in a wider cell than the rest. Each energy is taken against its own cell's clean slab."], "doubts": ["Some of these results are doubtful; see the notes after them."], "notes_on_the_results": {"doubts": ["Ti(C2H5)I3* has a moment in r²SCAN+rVV10 that differs from rev-vdW-DF2's by over 2 μB, so that energy may include the slab's own magnetism.", "The top has a moment in r²SCAN+rVV10 that differs from rev-vdW-DF2's by over 2 μB, so that energy may include the slab's own magnetism."]}, "run_times": ["a search for a fragment's poses with the learned potential PET-MAD (135 atoms): 1,113 s on 16 vCPUs (AMD EPYC).", "a search for a step's saddles with the learned potential PET-MAD (139 atoms): 1,972 s on 16 vCPUs (Intel Xeon).", "rev-vdW-DF2 search for a saddle and its ends in our DFT code, with the learned potential PET-MAD choosing the steps (139 atoms): 3,864 s on 16 vCPUs (AMD EPYC).", "rev-vdW-DF2 relaxation of a slab in our DFT code (112 atoms): 39 s on 16 vCPUs (AMD EPYC).", "rev-vdW-DF2 single point on a slab in our DFT code, with a search for lower electronic states, 3 runs (112 to 139 atoms): 28 to 552 s each on 16 vCPUs (AMD EPYC, Intel Xeon).", "r²SCAN+rVV10 single point on a slab in our DFT code, with a search for lower electronic states, 2 runs (112 to 139 atoms): 76 to 1,894 s each on 16 vCPUs (AMD EPYC, Intel Xeon).", "optB88-vdW single point on a slab in our DFT code, with a search for lower electronic states, 2 runs (112 to 139 atoms): 32 to 204 s each on 16 vCPUs (AMD EPYC).", "RPBE single point on a slab in our DFT code, with a search for lower electronic states, 2 runs (112 to 139 atoms): 31 to 183 s each on 16 vCPUs (AMD EPYC).", "searches for saddles and their ends with a learned potential, and not DFT (139 atoms): 38 s on one shared H100.", "rev-vdW-DF2 force constants of an adsorbate by finite differences in our DFT code, 5 runs (139 atoms): 1,147 to 4,301 s each on 16 vCPUs (AMD EPYC, Intel Xeon)."]}